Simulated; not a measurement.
{"formula": "ScNbSi2", "space_group": "P2/c", "property": "Bader charges", "method": {"name": "r²SCAN, with Bader's analysis of the density", "program": "our DFT code", "known_error": "In our tests on over 100 crystals, our DFT code's and VASP's mean charges of an element differed by 0.01 e in the median, and by about 0.3 e at most, in perchlorates, where our DFT code's match a calculation with all the electrons."}, "notes": ["Sites are numbered by element in the order of the structure's list, and are given only where an element's atoms differ by 0.05 e or more.", "A Bader charge is not an oxidation state: in a salt it's usually smaller, and in an alloy it also counts how the atoms share the space.", "Our own script averages the atoms' charges, and gives any maximum of the density on a bond between two like atoms of a non-metal or metalloid to those atoms.", "Electrons between the atoms, as in an electride, count as an atom's unless the density has a maximum there."], "values": {"mean_charges_e": {"Sc": 1.43, "Nb": 0.85, "Si": -1.14}, "charges_of_unlike_sites_e": {"Si1": -1.11, "Si2": -1.18}, "mean_basin_volumes_Å3": {"Sc": 10.8, "Nb": 16.3, "Si": 19.1}}, "structure": {"cell": {"a": 5.193, "b": 5.201, "c": 10.028, "beta": 105.22}, "sites": [["Sc", "4g", 0.1995, 0.1252, 0.146], ["Nb", "4g", 0.3003, 0.3709, 0.8583], ["Si", "4g", 0.1679, 0.3757, 0.583], ["Si", "4g", 0.3365, 0.1312, 0.4241]], "relaxed_in": "r²SCAN", "starting_structure": "a calculated one from the Alexandria database"}, "ground_state": {"method": "r²SCAN", "program": "our DFT code", "energy_above_hull_meV_per_atom": 68, "magnetic_order": "none"}, "run_times": {"this_property": ["Our DFT code, r²SCAN single point with Bader charges (16 atoms, 360 k-points): 19 s on 16 vCPUs (AMD EPYC)."]}}